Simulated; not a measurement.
{"formula": "Ba3SbO6", "space_group": "P2_1/c", "property": "plasma frequency and Fermi velocity", "method": {"name": "r²SCAN", "program": "The DFT code and BoltzTraP2 26.3.1", "known_error": "In our tests on 28 metals, its plasma frequencies missed the measured ones by 13% in the median and were mostly too high, most of all in the magnets Fe and FeSn, at 1.7 and 2.6 times the measured."}, "notes": ["BoltzTraP2 interpolated the bands from 468 irreducible k-points. The sums over the Fermi surface are at 300 K, without spin–orbit coupling. The plasma frequency is Drude's, unscreened. All electrons are taken to have one mean free path λ, which isn't calculated. Correlations that make electrons heavier are left out.", "These are the figures of the magnetic order that is given, and can change much with that order.", "The remaining notes are on the crystal's structure and ground state.", "Without a U, r²SCAN can turn an insulating oxide or halide with moments into a metal.", "r²SCAN can give a metal moments that are too large, or that the real one lacks, and can choose the wrong order."], "caution": "The crystal's structure or ground state is in some doubt; see the notes after the results.", "values": {"plasma_frequency_eV": 0.6, "rms_fermi_velocity_1e5_m_per_s": 0.94, "resistivity_times_mean_free_path_1e-16_ohm_m2": 146, "lowest_plasma_frequency_eV": 0.48, "highest_plasma_frequency_eV": 0.69, "resistivity_times_mean_free_path_along_best_axis_1e-16_ohm_m2": 131, "resistivity_times_mean_free_path_along_worst_axis_1e-16_ohm_m2": 187, "spin_polarisation_of_current_percent": -100}, "structure": {"cell": {"a": 6.218, "b": 6.374, "c": 10.77, "beta": 124.87}, "sites": [["Ba", "2a", 0, 0, 0], ["Ba", "4e", 0.2614, 0.0395, 0.7475], ["Sb", "2d", 0.5, 0, 0.5], ["O", "4e", 0.1936, 0.0416, 0.2863], ["O", "4e", 0.2851, 0.6802, 0.0405], ["O", "4e", 0.3858, 0.2481, 0.0593]], "relaxed_in": "r²SCAN", "starting_structure": "a calculated one from the Alexandria database"}, "ground_state": {"method": "r²SCAN", "program": "dft", "energy_above_hull_meV_per_atom": 72, "magnetic_order": "ferromagnetic", "kind_of_order_is_decided_in_this_method": false}, "notes_on_the_results": {"notes": ["The plasma frequency is 0.69 eV at 16° from the normal to the ab plane, 0.61 along b and 0.48 at 16° from a, with a root mean square of 0.60.", "The resistivity times λ is 131 × 10⁻¹⁶ Ω m² at 15° from the normal to the ab plane, 133 along b and 187 at 15° from a, with a harmonic mean of 146.", "The mean plasma frequency is 0.00 eV for the majority spin and 0.60 eV for the minority spin, which add in squares. In these sums the two spins have 0.00 and 0.27 states per eV and atom. With one relaxation time, the current's spin polarisation is 100%, in favour of the minority spin.", "The remaining notes are on the crystal's structure and ground state.", "The magnetic order is undecided, since the lowest states are too close to rank with confidence."]}, "run_times": {"this_property": ["r²SCAN single point with band energies, 5 runs (20 atoms, 240 k-points, spin-polarised): from 42 s (bands at 67 k-points) to 1.7 min (bands at 320 k-points) on 16 vCPUs (AMD EPYC), summing to 5.9 min.", "BoltzTraP2, band interpolation and Boltzmann transport, 3 runs (20 atoms, 15 bands): from 4 s (67 irreducible k-points) to 5 s (468 irreducible k-points) on 4 vCPUs (AMD EPYC), summing to 13 s.", "Together these used 96 vCPU-minutes."]}}